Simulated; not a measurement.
{"formula": "AgCu2TeSe", "space_group": "P2_1/m", "property": "orbital make-up of the electronic states", "method": {"name": "r²SCAN, with Löwdin's projections of the states", "program": "our DFT code", "known_error": "In our tests on 61 crystals, our DFT code and VASP agreed within 0.05 eV on a centre and 1 point on a share nine times in ten, but another choice of orbitals often changes a share by 10 to 60% of itself, and typically moves a centre by 0.1 eV, or by 0.3 for an early metal's d and 0.7 for a metal's p."}, "notes": ["Our DFT code projects the states on free atoms' orbitals, made orthogonal by Löwdin's method, and our own script averages over energy, so counts and shares are approximate.", "A shell's centre is the mean energy of the middle 80% of its filled states, over all its element's atoms, and its marks are the means around their 10% and 90% points. Its count includes its share of the bonds, so a formally empty shell has one too.", "Energies are from the Fermi level, and states are counted down to −12 eV, or −17 for Te 5s, Te 5p and Se 4p. A shell may have gaps between its marks, so its centre is a mean and needn't be a level. Weight in a distant band can pull a mark far out, and the centre too.", "Densities of states are of both spins, and are converged to about 5%, except beside narrow peaks and in dips. Those at the Fermi level are averaged over about 0.1 eV, so beside a steep edge they take in its tail.", "The rest of the states lies in shells that aren't named, such as most elements' outer s, or in no orbital, as between the atoms. Most metals' empty p shells aren't projected on, so their neighbours' counts and shares take in part of that weight.", "These states are calculated without spin–orbit coupling, which would split Se 4p and Te 5p."], "values": {"filled_shells": {"Ag 4d": {"electrons_per_atom": 9.8, "centre_eV": -4.47, "lower_mark_eV": -5.5, "upper_mark_eV": -2.8}, "Cu 3d": {"electrons_per_atom": 9.7, "centre_eV": -2.7, "lower_mark_eV": -4.1, "upper_mark_eV": -1.4}, "Te 5s": {"electrons_per_atom": 1.9, "centre_eV": -11.74, "lower_mark_eV": -12.3, "upper_mark_eV": -6.6}, "Te 5p": {"electrons_per_atom": 4.6, "centre_eV": -3.36, "lower_mark_eV": -6.0, "upper_mark_eV": -0.6}, "Se 4p": {"electrons_per_atom": 4.8, "centre_eV": -3.36, "lower_mark_eV": -5.8, "upper_mark_eV": -0.6}}, "states_at_the_fermi_level_per_eV_per_atom": 0.41, "mean_states_per_eV_per_atom_in_ranges_from_the_fermi_level": {"−1.5 to 0 eV": 0.76, "−0.3 to 0 eV": 0.48, "0 to 0.3 eV": 0.46, "0 to 1.5 eV": 0.13}, "shares_at_the_fermi_level_percent": {"Te 5p": 33, "Se 4p": 31, "Cu 3d": 26, "Ag 4d": 5, "Te 5s": 1, "the rest": 5}, "states_at_the_fermi_level_per_eV_per_atom_of_its_element": {"Ag 4d": 0.11, "Cu 3d": 0.27, "Te 5s": 0.01, "Te 5p": 0.67, "Se 4p": 0.62}}, "structure": {"cell": {"a": 6.617, "b": 4.021, "c": 7.862, "beta": 90.34}, "sites": [["Ag", "2e", 0.1983, 0.25, 0.1285], ["Cu", "2e", 0.4858, 0.25, 0.3835], ["Cu", "2e", 0.5065, 0.25, 0.8735], ["Te", "2e", 0.7623, 0.25, 0.1465], ["Se", "2e", 0.7321, 0.25, 0.6163]], "relaxed_in": "r²SCAN", "starting_structure": "a calculated one from the Alexandria database"}, "ground_state": {"method": "r²SCAN", "program": "our DFT code", "energy_above_hull_meV_per_atom": 44, "magnetic_order": "none"}, "notes_on_the_results": {"notes": ["Within 1.5 eV of the Fermi level the density of states, per eV and atom and averaged over about 0.1 eV, is highest (1.27) at −1.45 eV. It stays above half of that from −1.68 to −0.38 eV, which reaches beyond those 1.5 eV. Unaveraged, it is under 0.002, as in a gap or a very light band, from about +0.58 to +1.43 eV."]}, "run_times": {"this_property": ["Our DFT code, r²SCAN single point with density of states (10 atoms, 270 k-points, 1,440-point k-mesh for the density of states): 48 s on 16 vCPUs (AMD EPYC)."]}}